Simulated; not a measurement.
{"formula": "CaAu2GeSe4", "space_group": "I222", "property": "Seebeck coefficient against doping and temperature", "of": {"carriers": "electrons"}, "method": {"name": "Boltzmann equation at a constant relaxation time, on r²SCAN's bands with spin–orbit coupling and without rVV10", "program": "The DFT code and BoltzTraP2 26.3.1", "known_error": "In our only tests with gaps over 1 eV in r²SCAN, on three oxides and TiCoSb, whose gaps reach 2.2 eV, it fell short of all 14 measured coefficients, typically by a third."}, "notes": ["BoltzTraP2 interpolated the bands from 158 k-points that symmetry leaves distinct, and misses further points near the edges by about 1 meV.", "Each mass is that of one parabolic band with as many electrons and the same conductivity or Seebeck coefficient.", "The values without an axis are for grains of all orientations side by side.", "While one sign of carrier conducts, the coefficient depends on how the relaxation time changes with energy, and not on its length. The second set of values has scattering in proportion to the density of states, which in doped crystals missed measurements by more, nearly always falling short, and sometimes had the wrong sign.", "The highest power factor is sought among the dopings of 10¹⁷ to 10²¹ per cm³ that give the coefficient the carriers' own sign, and leave the Fermi level within 0.5 eV of the gap.", "Doping only moves the Fermi level in the static crystal's bands, which is crude at 10²¹ per cm³. Phonon drag and polarons are left out, and whether the crystal can be so doped or so heated isn't calculated.", "The remaining notes are on the crystal's structure and ground state.", "The gap in r²SCAN+rVV10 is typically 20 to 30% too narrow, by our tests."], "caution": "Some of these results are doubtful; see the notes after them.", "structure": {"cell": {"a": 6.584, "b": 7.136, "c": 8.773}, "sites": [["Ca", "2a", 0, 0, 0], ["Au", "4h", 0.5, 0.2866, 0], ["Ge", "2d", 0, 0.5, 0], ["Se", "8k", 0.2004, 0.3049, 0.1622]], "relaxed_in": "r²SCAN+rVV10", "starting_structure": "a calculated one from the Alexandria database"}, "values": {"net_doping_per_cm3": [1e+18, 1e+19, 1e+20, 1e+21], "seebeck_coefficient_microvolt_per_K": {"300 K": [-449, -255, -94, -32], "600 K": [-542, -346, -164, -61], "900 K": [-597, -406, -218, -85]}, "seebeck_coefficient_with_scattering_by_density_of_states_microvolt_per_K": {"300 K": [-392, -203, -57, 34], "600 K": [-482, -286, -108, 27], "900 K": [-528, -337, -148, 8]}, "seebeck_coefficient_by_axis_microvolt_per_K": {"a": {"300 K": [-453, -259, -96, -41], "600 K": [-547, -350, -168, -72], "900 K": [-608, -414, -226, -94]}, "b": {"300 K": [-449, -255, -94, -24], "600 K": [-541, -344, -162, -50], "900 K": [-592, -402, -213, -73]}, "c": {"300 K": [-444, -251, -92, -33], "600 K": [-538, -342, -160, -63], "900 K": [-589, -403, -216, -88]}}, "conductivity_over_relaxation_time_1e18_per_ohm_m_s": {"300 K": [0.061, 0.61, 5.7, 35], "600 K": [0.056, 0.56, 5.3, 32], "900 K": [0.049, 0.48, 4.5, 28]}, "conductivity_over_relaxation_time_by_axis_1e18_per_ohm_m_s": {"a": {"300 K": [0.059, 0.6, 5.8, 40], "600 K": [0.057, 0.56, 5.4, 37], "900 K": [0.05, 0.5, 4.8, 33]}, "b": {"300 K": [0.077, 0.77, 7.3, 42], "600 K": [0.071, 0.71, 6.7, 38], "900 K": [0.061, 0.6, 5.6, 33]}, "c": {"300 K": [0.046, 0.45, 4.1, 23], "600 K": [0.041, 0.41, 3.8, 22], "900 K": [0.035, 0.34, 3.2, 20]}}, "undoped_seebeck_coefficient_microvolt_per_K": {"600 K": -159, "900 K": -94}, "undoped_seebeck_coefficient_with_scattering_by_density_of_states_microvolt_per_K": {"600 K": -162, "900 K": -61}, "undoped_seebeck_coefficient_by_axis_microvolt_per_K": {"a": {"600 K": -655, "900 K": -436}, "b": {"600 K": -82, "900 K": -40}, "c": {"600 K": 118, "900 K": 108}}, "undoped_conductivity_over_relaxation_time_1e18_per_ohm_m_s": {"600 K": 9.7e-05, "900 K": 0.0062}, "undoped_conductivity_over_relaxation_time_by_axis_1e18_per_ohm_m_s": {"a": {"600 K": 7e-05, "900 K": 0.0047}, "b": {"600 K": 0.00013, "900 K": 0.0083}, "c": {"600 K": 8.9e-05, "900 K": 0.0057}}, "undoped_carriers_of_each_sign_per_cm3": {"600 K": 980000000000000.0, "900 K": 7.1e+16}, "fermi_level_above_the_conduction_band_bottom_eV": {"300 K": [-0.07, 0.0, 0.1, 0.38], "600 K": [-0.19, -0.07, 0.08, 0.35], "900 K": [-0.35, -0.17, 0.03, 0.31]}, "conductivity_mass_in_electron_masses": {"300 K": [0.46, 0.47, 0.49, 0.8], "600 K": [0.5, 0.5, 0.53, 0.87], "900 K": [0.58, 0.59, 0.62, 0.99]}, "seebeck_mass_in_electron_masses": {"300 K": [0.71, 0.71, 0.72, 1.1], "600 K": [0.73, 0.73, 0.75, 1.0], "900 K": [0.78, 0.79, 0.81, 0.99]}, "highest_power_factor_over_relaxation_time_1e10_W_per_m_K2_s": {"300 K": 5.4, "600 K": 14, "900 K": 25}, "doping_at_that_power_factor_per_cm3": {"300 K": 5e+19, "600 K": 1e+20, "900 K": 3e+20}, "seebeck_coefficient_at_that_power_factor_microvolt_per_K": {"300 K": -132, "600 K": -138, "900 K": -145}, "gap_of_these_bands_eV": 1.11}, "ground_state": {"method": "r²SCAN+rVV10", "program": "dft", "energy_above_hull_meV_per_atom": 68, "magnetic_order": "none"}, "notes_on_the_results": {"notes": ["The bands have a gap of 1.11 eV, against a gap of 1.16 eV without spin–orbit coupling.", "Within 0.3 eV of their bottom, the conduction bands have minima at the zone-boundary point k = (0, 0, 1) (one valley) and at Γ (one valley, 0.01 eV higher). Here k is in the reciprocal axes of the conventional cell. Valleys with a barrier of under 15 meV between them count as one.", "The undoped values hang on the gap, and the coefficient above all on the assumption that electrons and holes have the same relaxation time. At 600 and 900 K they hold only for a perfect crystal, since a real one's defects can outnumber so few carriers. At 600 K the coefficient can be tens of μV/K off, since the sums count no state over 18 kT from the Fermi level. At 300 K the gap is too wide for the sums to give them."]}, "run_times": {"this_property": ["r²SCAN single point, 2 runs (8 atoms): 7 s (48 k-points) and 15 s (192 k-points) on 4 vCPUs (AMD EPYC).", "r²SCAN single point with band energies, 2 runs (8 atoms, 48 k-points): 10 s (bands at 8 k-points) and 21 s (bands at 70 k-points) on 4 vCPUs (AMD EPYC).", "r²SCAN+SOC single point with band energies, 3 runs (8 atoms, 48 k-points): from 29 s (bands at 75 k-points) to 38 s (bands at 73 k-points) on 16 vCPUs (Intel Xeon), summing to 1.8 min.", "BoltzTraP2, band interpolation and Boltzmann transport (8 atoms, 10 bands, 158 irreducible k-points): 5 s on 4 vCPUs (AMD EPYC).", "BoltzTraP2, band interpolation and search for valleys (8 atoms, 10 bands, 158 irreducible k-points): 3 s on 4 vCPUs (AMD EPYC).", "Together these used 32 vCPU-minutes."]}}